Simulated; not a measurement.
{"formula": "BaAl4Se7", "space_group": "Pc", "property": "relaxed structure and ground state", "method": {"name": "BEEF-vdW", "program": "VASP 6.6.1", "in_general": "The crystal is relaxed with density functional theory in VASP, a plane-wave PAW code, using BEEF-vdW, a nonlocal van der Waals functional that was trained on molecules, solids and surfaces, with spin. DFT starts from a learned potential's guess (PET-MAD or PET-OMat) where that lies near the starting structure, and from the starting structure too where the guess goes far. A few collinear magnetic orders are tried wherever a moment survives, and the relaxation keeps the starting symmetry unless such an order lowers it. All this is at 0 K, for perfectly ordered crystals, without zero-point energy, spin–orbit coupling or a Hubbard U. VASP gives the energies, forces and stresses, and our own optimiser moves the atoms and the cell, with the stress corrected for the finite cutoff."}, "structure": {"cell": {"a": 7.765, "b": 6.658, "c": 15.012, "beta": 121.01}, "sites": [["Ba", "2a", 0, 0.1379, 0], ["Al", "2a", 0.0748, 0.3534, 0.3195], ["Al", "2a", 0.3315, 0.1272, 0.8238], ["Al", "2a", 0.5545, 0.3452, 0.3037], ["Al", "2a", 0.565, 0.4786, 0.0429], ["Se", "2a", 0.0079, 0.0072, 0.2749], ["Se", "2a", 0.2381, 0.411, 0.5012], ["Se", "2a", 0.2394, 0.4688, 0.7405], ["Se", "2a", 0.463, 0.0214, 0.2253], ["Se", "2a", 0.5665, 0.1297, 0.0065], ["Se", "2a", 0.7445, 0.4755, 0.7369], ["Se", "2a", 0.7737, 0.36, 0.4877]], "relaxed_in": "BEEF-vdW", "starting_structure": "a measured one from the Crystallography Open Database", "before_relaxation": {"space_group": "Pc", "cell": {"a": 7.556, "b": 6.452, "c": 14.574, "beta": 121.23}, "sites": [["Ba", "2a", 0, 0.1407, 0], ["Al", "2a", 0.0733, 0.3463, 0.3164], ["Al", "2a", 0.3305, 0.1349, 0.8208], ["Al", "2a", 0.5577, 0.3379, 0.304], ["Al", "2a", 0.5623, 0.4901, 0.0431], ["Se", "2a", 0.0007, 0.0005, 0.2641], ["Se", "2a", 0.236, 0.3924, 0.5004], ["Se", "2a", 0.2373, 0.4784, 0.7371], ["Se", "2a", 0.472, 0.0114, 0.2268], ["Se", "2a", 0.5533, 0.1367, 0.0043], ["Se", "2a", 0.7458, 0.474, 0.7389], ["Se", "2a", 0.775, 0.353, 0.4914]]}}, "values": {"volume_Å3_per_atom": 27.72, "density_g_per_cm3": 3.98, "formation_energy_eV_per_atom": -1.124, "band_gap_eV": 2.51, "least_direct_gap_eV": 2.54, "magnetic_order": "none"}, "measured": ["Measured at 93 K: a = 7.556 Å, b = 6.452 Å, c = 14.574 Å and β = 121.23° (Mei et al., Dalton Transactions, 2011; COD 7015593). The relaxed volume is 9.5% larger. In the measured cell, the relaxed fractional coordinates put every atom within 0.13 Å of its measured place."], "notes_on_the_results": {"notes": ["Relaxed BaAl₄Se₇: space group Pc, 24 atoms in the primitive cell, 27.72 Å³ per atom, 3.98 g/cm³", "Neighbours: Ba has 11 Se at 3.42 to 4.22 Å [1 more Se at 4.35 Å]. Al1, Al2, Al3 and Al4 have 4 Se at 2.37 to 2.52 Å [AlSe₄ tetrahedron, angles 98 to 126°]. Se1, Se2 and Se4 have 2 Al at 2.37 to 2.40 Å (101 to 103° apart) and 2 Ba (1 at 3.52 to 3.55 and 1 at 4.09 to 4.22 Å). Se3 and Se6 have 3 Al at 2.45 to 2.52 Å and 1 Ba at 4.05 to 4.06 Å. Se5 has 2 Al at 2.39 Å (100° apart) and 1 Ba at 3.42 Å. Se7 has 2 Al at 2.39 and 2.42 Å (102° apart) and 2 Ba at 3.71 and 3.74 Å. The shortest Al–Al distance is 3.67 Å.", "Formation energy: −1.124 eV per atom, from bcc Ba (space group Im-3m), fcc Al (space group Fm-3m) and trigonal Se (space group P3_121).", "Magnetism: no moments survive from a start with parallel spins.", "Band gap (BEEF-vdW): 2.51 eV, indirect, from the zone-boundary point k = (0, 0.5, 0) to Γ. The least direct gap is 2.54 eV, at Γ. Here k is in the reciprocal axes of the conventional cell."]}, "run_times": {"this_calculation": ["The learned potential PET-MAD, first guess at the structure, which DFT may not use (24 atoms): 9 s on 4 vCPUs (AMD EPYC).", "VASP, BEEF-vdW single point, 2 runs (24 atoms): 2.0 min (8 k-points, spin-polarised, light settings) and 2.3 min (36 k-points) on 32 vCPUs (AMD EPYC).", "The learned potential PET-OMat, finite-difference Hessian to precondition DFT's relaxation (24 atoms): 16 s on 4 vCPUs (AMD EPYC).", "VASP, BEEF-vdW relaxation (24 atoms, 8 k-points, 4 steps): 4.0 min on 32 vCPUs (AMD EPYC).", "VASP, BEEF-vdW single point with band energies (24 atoms, 18 k-points, bands at 64 k-points): 4.7 min on 32 vCPUs (AMD EPYC).", "Together these used 7.0 vCPU-hours."]}}